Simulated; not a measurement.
{"formula": "Pt2IrO6", "space_group": "C2/m", "property": "band gap and magnetic moments under pressure", "method": {"name": "r²SCAN+rVV10, from cells of slightly less and more volume with the shape and atoms relaxed, at 0 K", "program": "The DFT code (and the DFT code for the ground state's spin–orbit coupling)", "known_error": "In our tests of r²SCAN on nine mostly stiff crystals without moments, the gap's dE/d ln V was on average 1.0 eV from the measured one and its dE/dP 7 meV per GPa, though a soft crystal's error per GPa can be many times that, and those tests say nothing of a magnet's slopes."}, "notes": ["Its molecules, chains or layers are only weakly bound to one another, so the modulus, and any slope per GPa, is rough.", "The slopes leave out spin–orbit coupling, which can change them.", "The remaining notes are on the crystal's structure and ground state.", "Without a U, the gap in r²SCAN+rVV10 of a compound with moments on an open d shell can be several times too narrow.", "The magnetic orders were compared without spin–orbit coupling, which is strong on Ir, and can change which is lowest.", "r²SCAN+rVV10 can choose the wrong magnetic order, or give one to a crystal that really has none."], "caution": "Some of these results are doubtful; see the notes after them.", "structure": {"cell": {"a": 12.283, "b": 3.119, "c": 5.494, "beta": 91.63}, "sites": [["Pt", "4i", 0.3332, 0, 0.6662], ["Ir", "2a", 0, 0, 0], ["O", "4i", 0.1602, 0, 0.0993], ["O", "4i", 0.1722, 0, 0.5703], ["O", "4i", 0.492, 0, 0.7689]], "relaxed_in": "r²SCAN+rVV10", "starting_structure": "a calculated one from the Alexandria database"}, "values": {"gap_slope_with_pressure_meV_per_GPa": -4.8, "gap_slope_with_log_volume_eV": 0.26, "least_direct_gap_slope_with_log_volume_eV": 0.08, "log_moment_slope_with_log_volume": -0.12, "hydrostatic_bulk_modulus_GPa": 54.7}, "ground_state": {"method": "r²SCAN+rVV10", "program": "The DFT code, and the DFT code for spin–orbit coupling, in r²SCAN's locally collinear form", "energy_above_hull_meV_per_atom": 161, "band_gap_eV": 0.39, "band_gap_with_spin_orbit_eV": 0.5, "magnetic_order": "antiferromagnetic"}, "notes_on_the_results": {"notes": ["With 1% less and more volume (steps of 0.01 in ln V), and the shape and atoms relaxed, in the same magnetic order, the pressure changes by +0.58 and −0.52 GPa, which is a bulk modulus of 54.7 GPa. Each 1% of volume changes a by 0.46%, b by 0.03% and c by 0.54%, and the angles too.", "The r²SCAN+rVV10 gap changes by −2 meV when squeezed and by +3 meV when stretched, so dE/d ln V is 0.26 eV and dE/dP is −4.8 meV per GPa.", "The least direct gap changes by 0 meV when squeezed and by +1 meV when stretched, so its dE/d ln V is 0.08 eV and its dE/dP is −1.4 meV per GPa.", "The integral of the spin density's size, which is 0.08 μB per atom, changes by +0.15% when squeezed and by −0.08% when stretched, so d ln m/d ln V is −0.12.", "A slope of under 1 eV in the volume is within the method's error, so even its sign is unsure.", "The remaining notes are on the crystal's structure and ground state.", "Spin–orbit coupling takes the ground state's largest spin moment from 0.39 to 0.24 μB.", "The two runs' gaps are 0.50 eV with the coupling and 0.40 eV without it. The gap with the coupling is given as it stands, so its difference from the ground state's own gap includes the change of PAW data. The spins' common axis was held where it started, and another may be lower in energy.", "With spin–orbit coupling, Ir's spin density can point many ways within each atom, and r²SCAN has no unique form for that. The run with it takes the locally collinear form, which follows the spin's direction at each point. The gap and Ir's spin can depend strongly on that choice, and on the code. The projected form, which is the DFT code's default and takes only the spin along one axis, tends to give narrower gaps, and the multicollinear form wider ones. None is known to be the most accurate."]}, "run_times": {"this_property": ["r²SCAN+rVV10 relaxation in a fixed cell, 11 runs (18 atoms, 210 k-points, spin-polarised): from 28 s (1 step) to 47 s (2 steps) on 16 vCPUs, summing to 6.3 min.", "r²SCAN+rVV10 single point with band energies, 3 runs (18 atoms, 210 k-points, bands at 110 k-points, spin-polarised): 23 to 33 s each on 16 vCPUs, summing to 88 s.", "Together these used 2.1 vCPU-hours."]}}